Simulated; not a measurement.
{"formula": "BaMnGe2Cl8", "space_group": "P-1", "property": "band gap", "method": {"name": "HSE06, without phonons or spin–orbit coupling", "program": "dft", "known_error": "We have no test on such magnets, and in our tests on 44 magnetic insulators of 3d metals HSE06 missed the measured gap by 0.7 eV on average."}, "notes": ["The least direct gap is taken within one spin.", "HSE06's band edges were sought on its k-mesh, at points where the ground state's bands lie at or near their edges, and where its own levels pointed to a narrower gap. So a place that symmetry doesn't fix is usually taken from those bands, and is only rough.", "Excitations within a partly filled d shell can absorb light far below this gap.", "Coordinates of k are in the reciprocal axes of the conventional cell.", "The remaining notes are on the crystal's structure and ground state.", "r²SCAN+U+rVV10 can choose the wrong magnetic order, or give one to a crystal that really has none."], "caution": "The crystal's structure or ground state is in some doubt; see the notes after the results.", "values": {"band_gap_eV": 3.84, "gap_type": "between opposite spins", "valence_top_at": "near k = (0.35, 0.16, 0.41)", "conduction_bottom_at": "zone-boundary point k = (0.5, 0, 0)", "least_direct_gap_eV": 3.94, "least_direct_gap_at": "zone-boundary point k = (0.5, 0, 0)", "sizes_of_the_largest_moments_within_atomic_spheres_μB": {"Mn": 4.45}}, "structure": {"cell": {"a": 5.705, "b": 7.313, "c": 8.251, "alpha": 81.71, "beta": 84.59, "gamma": 72.38}, "sites": [["Ba", "1a", 0, 0, 0], ["Mn", "1b", 0, 0, 0.5], ["Ge", "2i", 0.4012, 0.3475, 0.6736], ["Cl", "2i", 0.0023, 0.2903, 0.6682], ["Cl", "2i", 0.2078, 0.7518, 0.7165], ["Cl", "2i", 0.3743, 0.9975, 0.3184], ["Cl", "2i", 0.3875, 0.2935, 0.9567]], "relaxed_in": "r²SCAN+U+rVV10 (U = 1.7 eV on Mn)", "starting_structure": "a calculated one from the Alexandria database"}, "ground_state": {"method": "r²SCAN+U+rVV10", "program": "dft", "energy_above_hull_meV_per_atom": 58, "band_gap_eV": 3.12, "magnetic_order": "ferromagnetic", "kind_of_order_is_decided_in_this_method": false}, "notes_on_the_results": {"notes": ["The valence top is in the majority spin, and the conduction bottom in the other.", "The remaining notes are on the crystal's structure and ground state.", "The magnetic order is undecided, since the lowest states are too close to rank with confidence.", "The gap depends on the order: in r²SCAN+U+rVV10 and on the same k-points, another state, with opposed spins and no net moment, has a gap that is 0.05 eV wider."]}, "run_times": {"this_property": ["HSE06 single point with band energies (12 atoms, 18 k-points, bands at 9 k-points, spin-polarised): 40 s on 16 vCPUs (Intel Xeon)."]}}